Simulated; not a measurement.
{"formula": "SrFe2O4", "space_group": "P2_1/c", "property": "effective masses", "method": {"name": "r²SCAN+U without spin–orbit coupling or phonons, as the bare bands' conductivity masses, averaged over each edge's carriers at 300 K", "program": "The DFT code and BoltzTraP2 26.3.1"}, "notes": ["A carrier's mass is the harmonic mean over directions.", "The distance to the next band is the least at one k-point, among the states within 0.1 eV of the edge.", "The moments are held in their order, which a real crystal may have lost at 300 K. Another order, even of nearly the same energy, can halve or double a heavy mass.", "Values are capped at 50 mₑ. A heavier mass is only rough, and the interpolation's noise can make it far too light.", "These masses can depend strongly on the U, and with the same U two codes differed by a quarter in one of our tests. Real carriers in such a crystal may hop as small polarons, which are left out.", "Coordinates of k are in the reciprocal axes of the conventional cell.", "The remaining notes are on the crystal's structure and ground state.", "In our tests on oxides, the gap in r²SCAN with a U missed measured ones by 0.5 eV on average, and was about as often too wide as too narrow.", "r²SCAN+U can choose the wrong magnetic order, or give one to a crystal that really has none."], "caution": "Some of these results are doubtful; see the notes after them.", "structure": {"cell": {"a": 8.098, "b": 10.903, "c": 12.066, "beta": 130.72}, "sites": [["Sr", "4e", 0.2087, 0.1546, 0.2055], ["Sr", "4e", 0.228, 0.6075, 0.2341], ["Fe", "4e", 0.1631, 0.1129, 0.9068], ["Fe", "4e", 0.2529, 0.6143, 0.931], ["Fe", "4e", 0.3432, 0.1385, 0.5671], ["Fe", "4e", 0.3923, 0.6356, 0.5923], ["O", "4e", 0.0783, 0.5296, 0.7527], ["O", "4e", 0.0957, 0.2404, 0.4512], ["O", "4e", 0.1767, 0.7165, 0.4121], ["O", "4e", 0.2482, 0.5199, 0.0585], ["O", "4e", 0.304, 0.0248, 0.0809], ["O", "4e", 0.332, 0.1153, 0.8519], ["O", "4e", 0.4568, 0.1345, 0.4763], ["O", "4e", 0.4675, 0.7232, 0.7531]], "relaxed_in": "r²SCAN+U (U = 2.5 eV on Fe)", "starting_structure": "a measured one from the Crystallography Open Database"}, "values": {"electron_mass_mₑ": "over 50", "electron_masses_by_direction_mₑ": {"at 20° from the normal to the ab plane": "over 50", "along b": "over 50", "at 20° from a": "over 50"}, "electron_density_of_states_mass_mₑ": 22, "effective_density_of_conduction_states_at_300_K_per_cm3": 2.6e+21, "conduction_bottom_at": "near k = (0.26, 0.29, 0.09)", "distance_to_the_next_conduction_band_of_its_spin_eV": 0.0, "hole_mass_mₑ": 12, "hole_masses_by_direction_mₑ": {"at 6° from the normal to the ab plane": 8.6, "at 6° from a": 14, "along b": 18}, "hole_density_of_states_mass_mₑ": 8.2, "effective_density_of_valence_states_at_300_K_per_cm3": 5.9e+20, "valence_top_at": "zone-boundary point k = (0.5, 0, −0.5)", "distance_to_the_next_valence_band_of_its_spin_eV": 0.0}, "ground_state": {"method": "r²SCAN+U", "program": "dft", "energy_above_hull_meV_per_atom": 2, "magnetic_order": "antiferromagnetic"}, "notes_on_the_results": {"notes": ["The conduction band comes within 0.02 eV of its bottom at a point near k = (0.22, 0.22, 0.11) too.", "Electrons, whose edge lies at a point near k = (0.26, 0.29, 0.09): 67 mₑ at 20° from the normal to the ab plane, 100 along b and 150 at 20° from a, with a harmonic mean of 96. Their band comes within 0.02 eV of that edge at a point near k = (0.22, 0.22, 0.11). Their density-of-states mass, with all bands and valleys, is 22.3 mₑ. At the edge's own wavevector, the next band of its spin lies 0.04 eV higher. Among the states within 0.1 eV of the edge, that vertical distance falls to zero."], "on_the_method": {"known_error": "We have no test on magnets or on bands as narrow as its electrons' and holes', whose masses depend strongly on the functional and the U, and whose real carriers often hop as small polarons."}}, "run_times": {"this_property": ["r²SCAN+U single point with band energies, 9 runs (56 atoms, 54 k-points, spin-polarised): from 86 s (bands at 8 k-points) to 8.8 min (bands at 160 k-points) on 16 vCPUs (AMD EPYC), summing to 40 min.", "BoltzTraP2, band interpolation and Boltzmann transport (56 atoms, 82 bands, 239 irreducible k-points): 15 s on 4 vCPUs (AMD EPYC).", "Together these used 11 vCPU-hours."]}}